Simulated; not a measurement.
{"formula": "AgV2S4", "space_group": "C2/m", "property": "magnetocrystalline anisotropy and orbital moments", "method": {"name": "r²SCAN with spin–orbit coupling, in the projected form, by second variation, summed by tetrahedra", "program": "dft", "known_error": "On 20 ferromagnetic metals in our tests, given their measured structures and orders, it had the measured easy direction for 16 and the anisotropy constant within a factor of two for 10, but another order can reverse its sign. r²SCAN has no unique form for spins that can tilt. On 60 random magnets with small cells, in the DFT code but with smearing, older PAW data and coarser k-meshes, the spin–orbit part in its multicollinear form, which we trust less, differed from the projected form's by a median of 21%, and had the other sign for 6. In the projected form, second variation came within 10% of self-consistent runs for 56 of the 58 of those that had both."}, "notes": ["The anisotropy field is 2K/M, the magnetic hardness is √(K/μ₀M²), and the bound on the energy product is for a coercivity as large as that field.", "The anisotropy is for 0 K, and includes the dipolar energy. We haven't tested the orbital moments against measurements.", "An element's sites are numbered as they come in the structure.", "The remaining notes are on the crystal's structure and ground state.", "Without a U, r²SCAN can turn an insulating sulfide or selenide with moments into a metal, as r²SCAN did GaV₄S₈ in our tests, though most such metals had no gap in HSE06 either.", "r²SCAN can give a metal moments that are too large, or that the real one lacks, and can choose the wrong order."], "caution": "The crystal's structure or ground state is in some doubt; see the notes after the results.", "structure": {"cell": {"a": 13.853, "b": 3.364, "c": 5.947, "beta": 113.06}, "sites": [["Ag", "2a", 0, 0, 0], ["V", "4i", 0.2516, 0, 0.2834], ["S", "4i", 0.1327, 0, 0.4756], ["S", "4i", 0.3483, 0, 0.0106]], "relaxed_in": "r²SCAN", "starting_structure": "a calculated one from the Open Quantum Materials Database"}, "values": {"anisotropy_constant_MJ_per_m3": 0.064, "anisotropy_energy_meV_per_magnetic_atom": 0.025, "easy_axis": "[0.14 0 1]", "hard_axis": "[1 0 0.16]", "direction_is_clear_of_the_k_point_error": true, "anisotropy_field_T": 0.59, "magnetic_hardness_parameter": 1.03, "bound_on_the_energy_product_kJ_per_m3": 15, "spin_magnetisation_T": 0.27, "orbital_moments_μB": {"spins along [0.14 0 1]": {"Ag": 0.003, "V": -0.023}, "spins along b": {"Ag": 0.005, "V": -0.02}}}, "ground_state": {"method": "r²SCAN", "program": "dft", "energy_above_hull_meV_per_atom": 21, "magnetic_order": "ferromagnetic", "kind_of_order_is_decided_in_this_method": false}, "notes_on_the_results": {"notes": ["Spin–orbit coupling is added to the collinear state by second variation. In r²SCAN the spin moments within atomic spheres are V 1.42, S1 −0.09, S2 −0.08 μB.", "The easiest direction is [0.14 0 1]. Spins along b cost 0.0254 meV per magnetic atom more, and along [1 0 0.16], the hardest, 0.0584. The barrier between the first two is K = 0.064 MJ/m³, to within about 0.007 from the k-points and how they are summed.", "In meV per magnetic atom, the energy along b less that along [0.14 0 1] is made of +0.0331 from spin–orbit coupling in second variation with smearing, −0.0056 from removing the smearing and −0.0021 from the dipolar fields between the atoms (without a sample's shape). Half the change in each element's spin–orbit energy is Ag −0.0152, V +0.0366, S +0.0121. That splits what two elements cause together equally between them, and would add up to the first part if second order were exact.", "Orbital moments are means over a site's atoms, projected on orthogonalised (Löwdin) atomic orbitals, in second variation, and positive where parallel to the atom's spin.", "The dipolar part is summed over the spin density of the run without spin–orbit coupling. It leaves out each atom's field on itself, taking an atom to be all the points that lie nearest to it. With touching spheres as the atoms, it would be −0.0013 meV per magnetic atom, in place of −0.0021.", "In its projected form, r²SCAN sees the spin density only along the direction that is being tested, so a tilt of the spins away from that direction has no exchange field.", "The finest k-mesh has 3,240 points. The directions' energies are summed on it by tetrahedra, which have no smearing but converge more slowly with the k-mesh. The density, the spin and orbital moments and the elements' shares have a Gaussian smearing of 0.1 eV. The PAW data and the cutoff, of 462 eV, are the defaults of the DFT code.", "The remaining notes are on the crystal's structure and ground state.", "The magnetic order is undecided, since the lowest states are too close to rank with confidence."]}, "run_times": {"this_property": ["r²SCAN single point (7 atoms, 405 k-points, spin-polarised): 48 s on 4 vCPUs (Intel Xeon).", "NumPy and SciPy, dipolar sum over the spin density: 5 s on 4 vCPUs (Intel Xeon).", "r²SCAN single point with force-theorem magnetic anisotropy, continued from the converged state (7 atoms, 405 k-points, 3,240-point k-mesh for the non-self-consistent bands, spin-polarised): 6.5 min on 4 vCPUs (Intel Xeon).", "Together these used 29 vCPU-minutes."]}}